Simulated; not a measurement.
{"formula": "ScZr2Ti2", "space_group": "P4/mbm", "property": "Bader charges", "method": {"name": "r²SCAN, with Bader's analysis of the density", "program": "our DFT code", "known_error": "In our tests on over 100 crystals, our DFT code's and VASP's mean charges of an element differed by 0.01 e in the median, and by about 0.3 e at most, in perchlorates, where our DFT code's match a calculation with all the electrons."}, "notes": ["A Bader charge is not an oxidation state: in a salt it's usually smaller, and in an alloy it also counts how the atoms share the space.", "Our own script averages the atoms' charges, and gives any maximum of the density on a bond between two like atoms of a non-metal or metalloid to those atoms.", "Electrons between the atoms, as in an electride, count as an atom's unless the density has a maximum there."], "structure": {"cell": {"a": 7.857, "c": 3.454}, "sites": [["Sc", "2a", 0, 0, 0], ["Zr", "4h", 0.1669, 0.6669, 0.5], ["Ti", "4g", 0.3744, 0.8744, 0]], "relaxed_in": "r²SCAN", "starting_structure": "a calculated one from the Alexandria database"}, "values": {"mean_charges_e": {"Sc": 1.3, "Zr": 0.0, "Ti": -0.65}, "mean_basin_volumes_Å3": {"Sc": 14.2, "Zr": 23.8, "Ti": 22.4}}, "ground_state": {"method": "r²SCAN", "program": "our DFT code", "energy_above_hull_meV_per_atom": 92, "magnetic_order": "none"}, "run_times": {"this_property": ["Our DFT code, r²SCAN single point with Bader charges (10 atoms, 400 k-points): 33 s on 4 vCPUs (AMD EPYC)."]}}